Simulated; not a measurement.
{"step": "H2O* + Cl* → HCl* + OH*", "face": "PtSi(011)", "about": "Part of a network of reactions for the thermal atomic layer deposition of PtSi on itself. The slab was cut from the crystal at rev-vdW-DF2's lattice (a = 5.657, b = 3.626, c = 5.967 Å), and is 8.2 Å thick, with its lowest 50% of atoms held and Si outermost. In rev-vdW-DF2 it had the lowest surface energy of 37 endings of 9 low-index faces that aren't polar, each in its smallest cell, at chemical potentials midway between those of the film's equilibria with its two neighbouring solids. In rev-vdW-DF2's tests of this slab with Cl, CO and an adatom, a finer k-mesh than the energies' moved an energy of adsorption by up to 0.02 eV (1.4%), and more held layers by 0.11 eV (9.7%), where the percentages are of those energies' mean size.", "method": "Plane-wave PAW DFT in our DFT code. rev-vdW-DF2 made the structures and vibrations, from starts that learned potentials proposed, and r²SCAN+rVV10, optB88-vdW and RPBE are single points on those structures. optB88-vdW is close kin to rev-vdW-DF2, so their agreement shows little, and RPBE has no dispersion, so it binds large fragments too weakly. A star marks what is adsorbed. Each fragment is alone in its cell on a clean face, where a film that grows is crowded and rough. Energies are electronic, with no zero-point energy unless they say so. The slab is Pt48Si48, with its lowest 48 atoms held, in a cell of 1.58 nm² by 25 Å, with a dipole correction. Its k-mesh is 2×2 shifted for structures and 2×2 shifted for energies, which are extrapolated from a Gaussian smearing of 0.2 eV. Each energy had a search for lower electronic states. rev-vdW-DF2's also tested for a magnet, and the other methods have spin only where it found one. Wavenumbers are with the slab held still, so by the reduced mass the stretch of a bond to one of its atoms is too low, by up to about half where that atom is much the lighter. Reactants and products are each at their lowest found, and apart, from runs that aren't among those timed here. Atoms count as bonded within 1.22 times the sum of their covalent radii plus 0.1 Å, and hollows of different stacking aren't told apart.", "search": "The learned potential PET-MAD began 18 scans and 40 guesses with the bonds half made, and refined the lowest, which it also tried at 24 other places. Another learned potential climbed from 32 copies of the lowest tops. DFT tried 3 of the lowest paths, and a lower one may exist. Moves between sites and conformers are taken to be faster than the step. One calculator jumped between all these structures, which is the likely cause of any warning on its trajectory's energy.", "known_errors": ["Against 15 barriers of small molecules on Ru, Rh, Ir and NiAl, derived from measurements (three are those of functionals that match molecular beams, one of them RPBE), the mean absolute error was 0.41 eV (46% of the mean size) in rev-vdW-DF2, 0.50 (55%) in r²SCAN+rVV10, 0.35 (39%) in optB88-vdW and 0.16 (18%) in RPBE. On average rev-vdW-DF2 put the 7 from the gas 0.56 eV (77%) too low, the 5 splittings on the surface 0.29 eV (31%) too low and the 3 recombinations 0.28 eV (22%) too high. In rev-vdW-DF2, 29 differences between them of over 0.2 eV (0.87 on average) were 58% off, and 86% had the right sign. So rev-vdW-DF2 missed our pass mark (0.2 eV and 25%, with differences under 50% off and 85% right in sign). RPBE met it. Trends between faces are barely tested. No measured case had a halogen, a precursor or a large ligand, or was on Mo or a silicide.", "A random 162 steps were searched again on PET-MAD alone, about three times as hard and from another seed. In rev-vdW-DF2 its top was over 0.1 eV lower (about 14% of a typical barrier) in 24, and that much higher in 11. Only 10 of the lower ones were converged saddles that lead to the products, and those were at most 0.5 eV lower.", "As a test of the program alone, VASP made r²SCAN+rVV10 single points on the same structures for 1099 steps of smaller fragments without spin. Its barriers differed from our DFT code's by a mean 0.004 eV (0.6% of their mean size), and by at most 0.03."], "outcome": "The top is a saddle that was converged on DFT's forces, with a negative curvature along its mode. DFT relaxations from its two sides gave the structures before and after it. Those could stop at 0.05 eV/Å, so either may be a shelf and no true minimum.", "top_above_the_reactants_eV": {"rev-vdW-DF2": 0.29, "r²SCAN+rVV10": 0.4, "optB88-vdW": 0.27, "RPBE": 0.29, "range": "0.13 eV, 42% of their mean size (0.13 eV without RPBE)"}, "reaction_energy_eV": {"rev-vdW-DF2": 0.36, "r²SCAN+rVV10": 0.48, "optB88-vdW": 0.28, "RPBE": 0.29, "range": "0.20 eV, 57% of their mean size (0.20 eV without RPBE)", "signs": "agree"}, "rates": {"about": "By transition-state theory, at kT/h over the highest in free energy of the top and the two sides, with no tunnelling, diffusion or count of equivalent paths. Where two fragments meet, a constant is per site, and is to be multiplied by both coverages. The adsorbate's atoms vibrate harmonically on a rigid slab, with imaginary modes and those under 50 cm⁻¹ raised to that, which understates the entropy of what is loosely bound.", "°C": [200, 300, 400], "forward": {"rev-vdW-DF2_zero_point_change_to_the_top_eV": -0.11, "rev-vdW-DF2_prefactor_over_the_top_at_300_°C_per_s": "1.9e+12", "log10_rate_constant_per_s": {"rev-vdW-DF2": [10.3, 10.6, 10.9], "r²SCAN+rVV10": [9.2, 9.7, 10.1], "optB88-vdW": [10.6, 10.9, 11.1], "RPBE": [10.3, 10.7, 10.9], "range": [1.4, 1.2, 1.0], "range_without_RPBE": [1.4, 1.2, 1.0]}}, "backward": {"rev-vdW-DF2_zero_point_change_to_the_top_eV": 0.02, "rev-vdW-DF2_prefactor_over_the_top_at_300_°C_per_s": "2.0e+11", "log10_rate_constant_per_s": {"rev-vdW-DF2": [11.9, 11.7, 11.6], "r²SCAN+rVV10": [12.1, 11.9, 11.7], "optB88-vdW": [11.4, 11.3, 11.2], "RPBE": [11.1, 11.1, 11.1], "range": [1.0, 0.8, 0.6], "range_without_RPBE": [0.7, 0.6, 0.5]}}}, "in_rev-vdW-DF2": {"apart": {"H2O*": "O to 1 Si", "Cl*": "Cl to 1 Si", "HCl*": "no bond to the slab", "OH*": "O to 1 Si"}, "along_the_path": {"before": {"eV_against_the_top_on_the_structures_mesh": -0.44, "parting_O1–H2_Å": 1.01, "forming_H2–Cl4_Å": 2.18, "bonded": "O to 1 Si; Cl to 1 Si"}, "top": {"eV_against_the_top_on_the_structures_mesh": 0.0, "parting_O1–H2_Å": 1.56, "forming_H2–Cl4_Å": 1.38, "bonded": "O to 1 Si; Cl to 1 Si"}, "after": {"eV_against_the_top_on_the_structures_mesh": 0.0, "parting_O1–H2_Å": 1.73, "forming_H2–Cl4_Å": 1.33, "bonded": "O to 1 Si"}}, "at_the_top": {"bonds_to_the_slab_Å": {"O1–Si(s)": [1.7], "Cl4–Si(s)": [2.68]}, "own_bonds_Å": {"O1–H3": 0.97, "H2–Cl4": 1.38}, "bader_charge_e": -0.74, "bader_charges_e": {"O1": -1.36, "H2": 0.43, "H3": 0.59, "Cl4": -0.41}, "work_function_eV": {"clean": 5.07, "with_it": 4.75}, "largest_move_of_a_slab_atom_Å": 0.13, "wavenumbers_cm-1": "47i 40 94 130 181 227 560 659 804 992 1778 3661", "structure_Å": "O1 0.00 0.00 1.56; H2 -1.15 -0.89 2.13; H3 0.42 0.67 2.12; Cl4 -2.20 -1.72 2.47; Si(s) -0.07 0.30 -0.11; Si(s) -2.55 -2.25 -0.13"}}, "notes": ["In rev-vdW-DF2, r²SCAN+rVV10 the top lies below the reactants or the products, so the barrier is only the rise to the higher of those."], "notes_on_the_results": {"doubts": ["The minimum just before the top, with the reactants side by side, lies 0.14 eV below them apart, so the barrier from there is that much higher."]}, "run_times": ["a search for a fragment's poses with the learned potential PET-MAD (99 atoms): 636 s on 16 vCPUs (Intel Xeon).", "a search for a step's saddles with the learned potential PET-MAD (100 atoms): 2,351 s on 16 vCPUs (AMD EPYC).", "rev-vdW-DF2 search for a saddle and its ends in our DFT code, with the learned potential PET-MAD choosing the steps, 2 runs (100 atoms): 403 to 2,061 s each on 16 vCPUs (AMD EPYC).", "rev-vdW-DF2 relaxation of a slab in our DFT code (96 atoms): 43 s on 16 vCPUs (AMD EPYC).", "rev-vdW-DF2 single point on a slab in our DFT code, with a search for lower electronic states, 3 runs (96 to 100 atoms): 25 to 295 s each on 16 vCPUs (AMD EPYC).", "r²SCAN+rVV10 single point on a slab in our DFT code, with a search for lower electronic states, 2 runs (96 to 100 atoms): 137 to 330 s each on 16 vCPUs (AMD EPYC, Intel Xeon).", "optB88-vdW single point on a slab in our DFT code, with a search for lower electronic states, 2 runs (96 to 100 atoms): 42 to 115 s each on 16 vCPUs (AMD EPYC, Intel Xeon).", "RPBE single point on a slab in our DFT code, with a search for lower electronic states, 2 runs (96 to 100 atoms): 25 to 31 s each on 16 vCPUs (AMD EPYC).", "searches for saddles and their ends with a learned potential, and not DFT (100 atoms): 31 s on one shared H100.", "rev-vdW-DF2 force constants of an adsorbate by finite differences in our DFT code (100 atoms): 1,460 s on 16 vCPUs (Intel Xeon)."]}